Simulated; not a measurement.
{"material": "anatase TiO₂ with 2 Ga for Ti and 1 O vacancy in 24 formula units, in the lowest arrangement found, stress-free", "wanted": "its permittivity, soft modes and gap, as a capacitor's dielectric", "series": ["anatase TiO₂ with 2 M for Ti and 1 O vacancy in 24 formula units, in the lowest arrangement found, stress-free: M changes", "anatase TiO₂ with n times 2 Ga for Ti and 1 O vacancy, in the lowest arrangement found, stress-free: the share changes"], "method": "Plane-wave PAW DFT in VASP 6.6.1 (a patched build, r10), at 0 K and without spin, in a neutral periodic cell, Ti₂₂Ga₂O₄₇. It has a cutoff of 600 eV, mostly the GW potentials, a correction for Pulay stress, and 4 k-points, moved a quarter of a step off Γ. The learned potential PET-MAD relaxed all 200 distinct arrangements of the added and missing atoms. It then searched for distortions from 222 shaken starts, and PBEsol relaxed its lowest 6 minima and went on from the lowest. The arrangements had two searches, of which the second and longer favoured symmetric ones, and replaced the first only if PBEsol put it 3 meV per formula unit lower. Each functional relaxed the atoms and the lattice itself, and went on downhill wherever a vibration at Γ was unstable, alone or with a strain, whose stiffness was taken from the learned potential. So only distortions with this cell's period were tried. Force constants are by central differences: along all 210 directions in PBEsol, and along the soft and polar ones (32 in r²SCAN+rVV10 and 39 in the LDA) in the others, with PBEsol's between the rest. Optical permittivities and Born charges are by perturbation theory, which VASP doesn't have for meta-GGAs. So each permittivity that is labelled r²SCAN+rVV10 has that functional's structure and forces, but PBEsol's optical part and Born charges on that structure. For fields of 1 MV/cm, the atoms are relaxed at fixed strain under the field's forces on their zero-field Born charges, with the symmetry that the field leaves. Gaps are on a finer mesh through Γ. A hybrid's is for the r²SCAN+rVV10 structure, as PBEsol's gap there plus the hybrid's change from it on a coarse mesh. The dielectric-dependent hybrid is PBE0 with its share of exact exchange set to 1 over PBEsol's mean optical permittivity there. In r²SCAN+rVV10 the force on an atom of Ga has a numerical ripple as it crosses the real-space grid. That was measured by sliding the whole crystal rigidly, at one k-point, and taken off the force constants, though some of it remains in the structure and in the values in a field. ", "definitions": "Permittivities are relative and at fixed strain, for one domain with classical ions at 0 K, and have no part from moving walls, hopping defects or carriers. a, b and c are the conventional axes of the ideal anatase structure, as this cell deforms them. Where it shears them, values along a, b and c are along the three perpendicular directions that lie nearest to them. A mean is a third of the trace. A numerical range is for every force constant being 0.1 eV/Å² stiffer or softer, and a permittivity is given as over a value where a direction that carries a dipole is too flat to resolve. The permittivity between two fields is the change in electric displacement over the change in field, each applied to the relaxed cell. An axis's soft mode is the lowest transverse vibration that gives at least a tenth of the ions' permittivity along it, or else the one that gives most. Where several give about a tenth, a slight change in the forces can change which that is. A negative frequency is an imaginary one. A polar distortion is one that allows a polarisation which the ions on their ideal sites wouldn't, and may be only a dopant's off-centring. Shifts are from the nearest ideal sites, less the anions' mean shift. Their polarisation has no part from the electrons, and includes that of the atoms that move around a dopant or vacancy, which isn't ferroelectricity. Space groups hold within 0.012 Å, and coordinations are Hoppe's effective ones. A cell's framework is the bonds of the cations on Ti's sites, up to 1.3 times each one's mean length. The cell counts as its phase while it keeps most of the ideal framework's bonds, gains few others, and keeps roughly its shape, so it may be tilted, distorted, or rebuilt around a dopant.", "known_errors": ["Against measurements, where the first method is judged by marks that were set beforehand. In these checks alone, a cell with any polar distortion counts as having a 1/ε of 0, since none of the measured crystals is ferroelectric.", "1/ε of rutile, anatase, SnO₂ and GeO₂ at room temperature, in r²SCAN+rVV10, PBEsol and the LDA: 7 values are off by a mean 27%, 31% and 21%, or with signs −23%, −31% and −19% (mark 20%). That misses.", "1/ε of rutile, titanates and BaZrO₃ under 50 K, in r²SCAN+rVV10, PBEsol and the LDA: 6 values are off by a mean 32%, 49% and 31%, or with signs −27%, −49% and −2.7% (mark 20%). That misses.", "1/ε between undoped oxides or their axes, in r²SCAN+rVV10, PBEsol and the LDA: 20 changes are off by 23%, 24% and 26% of their mean size (mark 50%); the sign is right in 20, 20 and 20 of 20 (mark 80%). That passes. Scored again afterwards, with each polar cell's own permittivity: 20 changes are off by 24%, 26% and 26% of their mean size; the sign is right in 20, 19 and 20 of 20.", "1/ε with doping or alloying, in rutile, perovskites and MgO, where Al in rutile has only a sign, in r²SCAN+rVV10, PBEsol and the LDA: 7 changes are off by 132%, 122% and 136% of their mean size (mark 50%); the sign is right in 8, 5 and 7 of 10 (mark 80%). That misses. Scored again afterwards, with each polar cell's own permittivity: 7 changes are off by 62%, 72% and 63% of their mean size; the sign is right in 8, 6 and 7 of 10.", "SrTiO₃'s permittivity between ±1 MV/cm at room temperature, from a fit that is probably extrapolated, and which of two directions in rutile a field lowers more, in r²SCAN+rVV10, PBEsol and the LDA: 1 value is off by 39%, 54% and 17%, or with signs 39%, 54% and 17% (mark 30%); the sign is right in 1, 1 and 1 of 1 (mark 100%). That misses.", "Undoped oxides' soft modes at room temperature, in r²SCAN+rVV10, PBEsol and the LDA: 11 values are off by a mean 17%, 27% and 15%, or with signs −14%, −27% and −9% (mark 15%). That misses.", "Undoped oxides' lattice constants at room temperature, in r²SCAN+rVV10, PBEsol and the LDA: 12 values are off by a mean 0.2%, 0.3% and 1.2%, or with signs −0.2%, −0.3% and −1.2% (mark 0.5%). That passes.", "Undoped oxides' optical permittivity, which for the first method is PBEsol's on its structure, in r²SCAN+rVV10, PBEsol and the LDA: 7 values are off by a mean 15%, 16% and 15%, or with signs 15%, 16% and 15% (mark 10%). That misses.", "Undoped oxides' gaps, mostly optical ones, in HSE06, the dielectric-dependent hybrid, r²SCAN+rVV10, PBEsol and the LDA: 18 values are off by a mean 8%, 6%, 29%, 42% and 40%, or with signs −2.6%, 3.0%, −29%, −42% and −40% (mark 10%); 11 changes are off by 38%, 20%, 38%, 48% and 43% of their mean size (mark 50%); the sign is right in 10, 11, 10, 9 and 10 of 11 (mark 80%). That passes.", "A ferroelectric cell's permittivity is that of one frozen domain. So a dopant or strain that makes it more polar can lower it here, and yet raise it at room temperature, by bringing the Curie point nearer. No such permittivity has a check against measurements.", "A finer k-mesh moved a soft mode's force constant by up to 0.1 eV/Å² in rutile, anatase and SrTiO₃, which is about 3% of a permittivity of 100, and 30% of one of 1,000. Equivalent axes can differ by as much. Four cases were repeated whole on finer meshes, which moved their gaps by under 1%.", "In the first 63 repeats in Quantum ESPRESSO, with other potentials, PBEsol's 1/ε differed by a median 3%. Soft crystals differed more: KTaO₃'s permittivity was about 330 here and 2,500 there, and BaO's 109 and 75.", "A doped cell is one arrangement, and not an average over them. So the arrangement, and the cell's shape, can decide the sign of a change, and of a trend with the share.", "The learned potential slightly favours polar forms. Of the first 135 cells that were searched again from another seed, two ended lower, by 1 and 4 meV per formula unit. "], "doubts": ["Some of these results are doubtful; see the notes after them."], "static_permittivity_along_a_b_c": {"r²SCAN+rVV10": [43.8, 52.1, 24.6], "PBEsol": [47.4, 59.1, 26.2], "LDA": [40.9, 47.6, 24.3]}, "mean_static_permittivity": {"r²SCAN+rVV10": 40.2, "PBEsol": 44.2, "LDA": 37.6}, "optical_permittivity_along_a_b_c": {"PBEsol on the r²SCAN+rVV10 structure": [6.48, 6.26, 5.99], "PBEsol": [6.47, 6.23, 5.98], "LDA": [6.5, 6.28, 5.99]}, "along b (the most polarisable axis in PBEsol)": {"static_permittivity's_numerical_range": {"r²SCAN+rVV10": [51.2, 53.2], "PBEsol": [57.1, 60.9], "LDA": [46.8, 49.2]}, "permittivity_between_fields_of_±1_MV_per_cm": {"r²SCAN+rVV10": 51.7, "PBEsol": 58.1, "LDA": 47.3}, "polarisation_gained_in_each_field_uC_per_cm2": {"r²SCAN+rVV10": [4.5, 4.49], "PBEsol": [5.05, 5.05], "LDA": [4.11, 4.09]}, "energy_stored_in_each_field_J_per_cm3": {"r²SCAN+rVV10": [2.24, 2.24], "PBEsol": [2.51, 2.51], "LDA": [2.05, 2.04]}}, "soft_mode_along_a_b_c_per_cm": {"r²SCAN+rVV10": [253, 235, 330], "PBEsol": [241, 221, 283], "LDA": [249, 241, 337]}, "its_share_of_the_ions'_permittivity": {"r²SCAN+rVV10": [0.43, 0.29, 0.26], "PBEsol": [0.45, 0.43, 0.15], "LDA": [0.17, 0.37, 0.25]}, "the_cell's_lowest_and_highest_optical_vibration_per_cm": {"PBEsol": [21, 945]}, "gap_eV": {"r²SCAN+rVV10": 2.71, "PBEsol": 2.3, "LDA": 2.28, "HSE06": 3.87, "dielectric-dependent hybrid": 3.76}, "dielectric-dependent_hybrid's_share_of_exact_exchange": 0.16, "space_group": {"r²SCAN+rVV10": "Pm, whose arrangement is itself polar", "PBEsol": "P2/m", "LDA": "Pm, whose arrangement is itself polar"}, "a_b_c_A": {"r²SCAN+rVV10": [3.748, 3.795, 9.639], "PBEsol": [3.743, 3.795, 9.672], "LDA": [3.715, 3.763, 9.582]}, "angles_deg": {"r²SCAN+rVV10": [90.2, 90.0, 90.0], "PBEsol": [90.3, 90.0, 90.0], "LDA": [90.3, 90.0, 90.0]}, "volume_per_formula_unit_A3": {"r²SCAN+rVV10": 34.28, "PBEsol": 34.35, "LDA": 33.49}, "mean_polar_shift_of_Ti_along_a_b_c_A": {"r²SCAN+rVV10": [0.0, 0.015, -0.017], "PBEsol": [0.0, 0.0, 0.0], "LDA": [0.0, 0.016, -0.017]}, "polarisation_of_the_ions'_shifts_by_formal_charges_uC_per_cm2": {"r²SCAN+rVV10": 4.1, "PBEsol": 0.0, "LDA": 4.3}, "saddles_that_it_left": {"r²SCAN+rVV10": ["P2/m, with a vibration of 42i per cm, for a gain of 0.13 meV per formula unit"], "LDA": ["P2/m, with a vibration of 35i per cm, for a gain of 0.08 meV per formula unit"]}, "what_explains_them_in_r²SCAN+rVV10": {"by_element": {"Ti": {"mean_bond_A": 1.939, "shortest_bond_A": 1.776, "coordination": 5.8, "largest_shift_A": 0.25, "mean_PBEsol_born_charge_along_a_b_c_e": [6.34, 6.22, 5.61]}, "Ga": {"mean_bond_A": 1.916, "shortest_bond_A": 1.878, "coordination": 5.0, "largest_shift_A": 0.28, "mean_PBEsol_born_charge_along_a_b_c_e": [4.32, 2.84, 3.74]}, "O": {"largest_shift_A": 0.91, "mean_PBEsol_born_charge_along_a_b_c_e": [-3.15, -3.03, -2.79]}}, "framework's_bonds": {"ideal": 141, "lost": 1, "new": 0}, "cations_on_the_sites_beside_each_anion_vacancy": ["Ga Ti Ti"], "valence_edge": {"over_the_mean_potential_at_the_oxygen_cores_eV": 122.25, "elements'_shares": {"O": 0.97}}, "conduction_edge": {"over_the_mean_potential_at_the_oxygen_cores_eV": 124.96, "elements'_shares": {"Ti": 0.97}}}, "changes": {"from": "anatase TiO₂, stress-free", "1000 over the mean static permittivity": {"r²SCAN+rVV10": 3.9, "PBEsol": 3.3, "LDA": 4.2, "methods_agree_on_the_sign": "yes"}, "the permittivity between fields of ±1 MV/cm along the most polarisable axis": {"r²SCAN+rVV10": -5.6, "PBEsol": -4.5, "LDA": -5.8, "methods_agree_on_the_sign": "yes"}, "the gap, in eV": {"r²SCAN+rVV10": 0.16, "PBEsol": 0.16, "LDA": 0.17, "HSE06": 0.18, "dielectric-dependent hybrid": 0.26, "methods_agree_on_the_sign": "yes"}}, "r²SCAN+rVV10_structure": {"cell_A": [[0.0, 7.59, -0.016], [0.0, -0.02, 9.639], [11.245, 0.0, 0.0]], "fractional_positions": {"Ti": "0.0013 0.0018 0.9991; 0.2329 0.4783 0.1667; 0.2516 0.2447 0.9949; 0.5007 0.0027 0.9969; 0.7509 0.2475 0.0002; 0.5248 0.7631 0.1667; 0.0013 0.0018 0.3343; 0.2500 0.5000 0.5014; 0.2516 0.2447 0.3385; 0.0018 0.7474 0.4968; 0.5007 0.0027 0.3364; 0.7497 0.5012 0.4964; 0.7509 0.2475 0.3332; 0.5007 0.7480 0.5007; 0.9982 0.9962 0.6667; 0.2500 0.5000 0.8319; 0.2493 0.2434 0.6667; 0.0018 0.7474 0.8365; 0.5041 0.0028 0.6667; 0.7497 0.5012 0.8369; 0.7531 0.2528 0.6667; 0.5007 0.7480 0.8326", "Ga": "0.9751 0.7601 0.1667; 0.7852 0.4933 0.1667", "O": "0.0021 0.2053 0.9957; 0.4066 0.6024 0.1667; 0.2463 0.4483 0.9975; 0.9922 0.9614 0.1667; 0.0211 0.5627 0.1667; 0.2512 0.0414 0.9975; 0.2499 0.2815 0.1667; 0.0153 0.7925 0.0023; 0.5020 0.2072 0.9995; 0.7423 0.6933 0.1667; 0.7434 0.4575 0.0032; 0.5024 0.9644 0.1667; 0.7502 0.0426 0.9977; 0.7660 0.2896 0.1667; 0.4940 0.7979 0.9997; 0.0021 0.2053 0.3376; 0.2517 0.7046 0.5029; 0.2463 0.4483 0.3359; 0.9983 0.9540 0.4992; 0.0001 0.5424 0.4977; 0.2512 0.0414 0.3358; 0.2556 0.2895 0.5024; 0.0153 0.7925 0.3311; 0.5020 0.2072 0.3338; 0.7506 0.7067 0.4944; 0.7434 0.4575 0.3302; 0.5008 0.9570 0.5015; 0.4993 0.5430 0.5004; 0.7502 0.0426 0.3357; 0.7523 0.2950 0.4987; 0.4940 0.7979 0.3337; 0.0002 0.2056 0.6667; 0.2517 0.7046 0.8304; 0.2458 0.4550 0.6667; 0.9983 0.9540 0.8341; 0.0001 0.5424 0.8356; 0.2496 0.0413 0.6667; 0.2556 0.2895 0.8310; 0.9985 0.7914 0.6667; 0.5035 0.2053 0.6667; 0.7506 0.7067 0.8389; 0.7503 0.4573 0.6667; 0.5008 0.9570 0.8319; 0.4993 0.5430 0.8329; 0.7521 0.0429 0.6667; 0.7523 0.2950 0.8346; 0.5063 0.7917 0.6667"}}, "notes_on_the_results": {"doubts": ["In PBEsol a vibration is so flat that the space group, and the directions of any tilts or polarisation, aren't settled."]}, "run_times": ["a search with the learned potential PET-MAD (71 atoms): 574 s on 16 vCPUs (Intel Xeon).", "a search with the learned potential PET-MAD (71 atoms): 989 s on 32 vCPUs (AMD EPYC).", "PBEsol relaxation in VASP, 8 runs (71 atoms): 698 to 1,326 s each on 32 vCPUs (AMD EPYC).", "PBEsol forces on displaced atoms in VASP, 13 runs (71 atoms): 1,716 to 3,302 s each on 32 vCPUs (AMD EPYC, Intel Xeon).", "r²SCAN+rVV10 relaxation in VASP, 4 runs (71 atoms): 2,724 to 3,744 s each on 32 vCPUs (AMD EPYC).", "PBEsol permittivity and Born charges by perturbation theory in VASP, 2 runs (71 atoms): 7,613 to 8,990 s each on 32 vCPUs (Intel Xeon).", "r²SCAN+rVV10 forces on displaced atoms in VASP, 24 runs (71 atoms): 1,068 to 3,941 s each on 32 vCPUs (AMD EPYC, Intel Xeon).", "r²SCAN+rVV10 forces on a crystal that slides across the grid in VASP, 5 runs (71 atoms): 1,503 to 4,555 s each on 16 vCPUs (AMD EPYC, Intel Xeon).", "forces on a crystal that slides across the grid in VASP, with no result as it passed its time limit: 9,004 s on 16 vCPUs (Intel Xeon).", "r²SCAN+rVV10 forces on a crystal that slides across the grid in VASP (71 atoms): 3,926 s on 32 vCPUs (Intel Xeon).", "LDA relaxation in VASP, 3 runs (71 atoms): 1,172 to 1,280 s each on 32 vCPUs (AMD EPYC, Intel Xeon).", "LDA forces on displaced atoms in VASP, 15 runs (71 atoms): 579 to 3,173 s each on 32 vCPUs (AMD EPYC, Intel Xeon).", "r²SCAN+rVV10 relaxation under constant forces in VASP, 5 runs (71 atoms): 1,380 to 4,035 s each on 32 vCPUs (AMD EPYC, Intel Xeon).", "r²SCAN+rVV10 levels on a fine mesh in VASP (71 atoms): 2,427 s on 32 vCPUs (AMD EPYC).", "PBEsol relaxation under constant forces in VASP, 2 runs (71 atoms): 1,246 to 1,366 s each on 32 vCPUs (AMD EPYC).", "PBEsol levels on a fine mesh in VASP, 2 runs (71 atoms): 1,583 to 1,803 s each on 32 vCPUs (AMD EPYC).", "LDA permittivity and Born charges by perturbation theory in VASP (71 atoms): 7,570 s on 32 vCPUs (AMD EPYC).", "LDA relaxation under constant forces in VASP, 3 runs (71 atoms): 770 to 1,298 s each on 32 vCPUs (AMD EPYC).", "LDA levels on a fine mesh in VASP (71 atoms): 1,797 s on 32 vCPUs (AMD EPYC).", "HSE06 single point in VASP (71 atoms): 5,995 s on 32 vCPUs (AMD EPYC).", "dielectric-dependent hybrid single point in VASP (71 atoms): 6,168 s on 32 vCPUs (AMD EPYC)."]}